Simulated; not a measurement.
{"formula": "Y6AsP2Se3", "space_group": "C2/m", "property": "orbital make-up of the electronic states", "method": {"name": "r²SCAN, with Löwdin's projections of the states", "program": "our DFT code", "known_error": "In our tests on 61 crystals, our DFT code and VASP agreed within 0.05 eV on a centre and 1 point on a share nine times in ten, but another choice of orbitals often changes a share by 10 to 60% of itself, and typically moves a centre by 0.1 eV, or by 0.3 for an early metal's d and 0.7 for a metal's p."}, "notes": ["Our DFT code projects the states on free atoms' orbitals, made orthogonal by Löwdin's method, and our own script averages over energy, so counts and shares are approximate.", "A shell's centre is the mean energy of the middle 80% of its filled states, over all its element's atoms, and its marks are the means around their 10% and 90% points. Its count includes its share of the bonds, so a formally empty shell has one too.", "Energies are from the Fermi level, and states are counted down to −17 eV. A shell may have gaps between its marks, so its centre is a mean and needn't be a level. Weight in a distant band can pull a mark far out, and the centre too.", "Densities of states are of both spins, and are converged to about 5%, except beside narrow peaks and in dips. Those at the Fermi level are averaged over about 0.1 eV, so beside a steep edge they take in its tail.", "The rest of the states lies in shells that aren't named, such as most elements' outer s, or in no orbital, as between the atoms. Most metals' empty p shells aren't projected on, so their neighbours' counts and shares take in part of that weight.", "The d shell of Y is wide enough to take in part of the neighbours' states, so its weight in the filled states and at the Fermi level can be too high.", "These states are calculated without spin–orbit coupling, which would split Se 4p."], "structure": {"cell": {"a": 17.79, "b": 4.045, "c": 8.174, "beta": 104.02}, "sites": [["Y", "4i", 0.1653, 0, 0.0997], ["Y", "4i", 0.1722, 0, 0.5715], ["Y", "4i", 0.494, 0, 0.7541], ["As", "2a", 0, 0, 0], ["P", "4i", 0.3331, 0, 0.6659], ["Se", "2c", 0, 0, 0.5], ["Se", "4i", 0.3345, 0, 0.1663]], "relaxed_in": "r²SCAN", "starting_structure": "a calculated one from the Alexandria database"}, "values": {"filled_shells": {"Y 4d": {"electrons_per_atom": 2.0, "centre_eV": null, "lower_mark_eV": null, "upper_mark_eV": -0.4}, "As 4s": {"electrons_per_atom": 1.5, "centre_eV": -11.48, "lower_mark_eV": -11.7, "upper_mark_eV": -10.9}, "As 4p": {"electrons_per_atom": 4.0, "centre_eV": -3.29, "lower_mark_eV": -4.7, "upper_mark_eV": -2.5}, "P 3p": {"electrons_per_atom": 4.0, "centre_eV": -3.45, "lower_mark_eV": -4.7, "upper_mark_eV": -2.8}, "Se 4p": {"electrons_per_atom": 4.7, "centre_eV": -4.74, "lower_mark_eV": -5.8, "upper_mark_eV": -3.4}}, "states_at_the_fermi_level_per_eV_per_atom": 0.33, "mean_states_per_eV_per_atom_in_ranges_from_the_fermi_level": {"−1.5 to 0 eV": 0.17, "−0.3 to 0 eV": 0.31, "0 to 0.3 eV": 0.31, "0 to 1.5 eV": 0.47}, "shares_at_the_fermi_level_percent": {"Y 4d": 84, "Se 4p": 6, "P 3p": 3, "As 4p": 2, "the rest": 6}, "states_at_the_fermi_level_per_eV_per_atom_of_its_element": {"Y 4d": 0.55, "As 4s": 0.004, "As 4p": 0.08, "P 3p": 0.059, "Se 4p": 0.074}}, "ground_state": {"method": "r²SCAN", "program": "our DFT code", "energy_above_hull_meV_per_atom": 0, "magnetic_order": "none"}, "notes_on_the_results": {"notes": ["Part of Y 4d lies far down, among the s bands, which pull its lower mark down to −9.9 eV, and can pull its centre too, which comes out at −3.77 eV, so neither is given as a value.", "Within 1.5 eV of the Fermi level the density of states, per eV and atom and averaged over about 0.1 eV, is highest (0.72) at the upper end of that range. Within 1.5 eV of the Fermi level it is lowest (0.011) at the lower end of that range."]}, "run_times": {"this_property": ["Our DFT code, r²SCAN single point with density of states (12 atoms, 405 k-points, 2,601-point k-mesh for the density of states): 2.0 min on 16 vCPUs (AMD EPYC)."]}}